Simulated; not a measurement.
{"material": "amorphous SiO₂/largely crystalline HfO₂ with an oxide layer of 75% P and 25% La", "family": "dipole layers between amorphous silica and largely crystalline hafnia", "design": {"dopant": "La", "codopant": "P", "share": 75}, "added_cations_1e14_per_cm2": {"La": 1.81, "P": 5.44}, "method": "Learned potentials made this structure. NEP89 quenched the two films, and PET-MAD relaxed them, and then, with every mass set to 25 u, melted the middle of the stack at 5000 K, held it at 3200 K for 4.5 ps, cooled it to 1400 K in 9 ps and then to 100 K, and relaxed it. r²SCAN at 500 eV (PAW, Γ point, dipole correction) then relaxed it for up to 12 steps, towards 0.12 eV/Å. Atoms tagged 0 stayed where the potentials put them, and those tagged 2 moved as one body. The undoped stacks' and crystalline oxides' values were calculated beforehand in the DFT code, with the same PAW files. A threshold shift is the vacuum step of a blank, which is the same stack with a layer of HfO₂, less this stack's. In trials with P alone, no chain of bonds joined the silica to the hafnia in 3 of 16 cells. The shift of such a cell is that of two separate faces with the oxide between them, and not of a bonded gate stack.", "check_against_measurements": "This method missed its check: for six elements, differences between mean shifts were 0.32 V off, where 0.25 was allowed and predicting no change gives 0.44. That supports a large change's direction, and not its size. The other quantities are unchecked. No measured shift was compared for P.", "limits": "There is no silicon channel, gate metal or fixed charge, and the layer was put at the interface by hand. The potentials have no explicit long-range electrostatics. PET-MAD's energies favour large dipoles more than r²SCAN's do, so it probably exaggerates differences between layers. The slab's free faces can set its gap. The melt's height is fixed by an assumed volume for each oxide, which the added thickness mostly repeats.", "note": "This is one small glass. Its step scatters from glass to glass by 0.6 to 1.2 V, depending on the layer, so only the mean of many is a prediction. A state's shares are as the DFT code divides it among the atoms, and another division would give other shares.", "zero_of_the_shifts": "The blank only adds HfO₂ to HfO₂, which should shift nothing, yet its vacuum step lies 0.26 ± 0.05 V from that of the stack with no layer, for an unknown cause. So the zero of these shifts is unsure by about that much, and those from the blank were mostly more negative than the measured ones.", "threshold_shift_of_all_cells_V": {"mean": -0.51, "standard_error": 0.103, "cells": 127, "mean_from_the_stack_with_no_layer": -0.246}, "r2SCAN": {"vacuum_step_hafnia_less_silica_eV": -1.629, "slab_gap_eV": 4.05, "highest_filled_state_shares": {"O": 0.93, "Si": 0.02, "Hf": 0.0, "P": 0.05, "La": 0.0}, "lowest_empty_state_shares": {"O": 0.4, "Si": 0.0, "Hf": 0.6, "P": 0.0, "La": 0.0}, "threshold_shift_V": 0.036, "largest_force_left_eV_per_angstrom": 1.452, "dopants": {"La": {"effective_coordination_number": 5.84, "oxygen_bond_angstrom": 2.472, "share_of_its_oxygens_on_Si": 0.21, "share_of_its_oxygens_on_Hf": 0.43}, "P": {"effective_coordination_number": 3.89, "oxygen_bond_angstrom": 1.54, "share_of_its_oxygens_on_Si": 0.05, "share_of_its_oxygens_on_Hf": 0.59}}, "Si_O_Si_bridges": 48, "oxygens_on_one_Si": 1, "O_O_bonds": 0}, "structure_from_the_learned_potentials": {"cell_angstrom": [10.5, 10.5, 30.0], "elements": "O O O Si O O Si O O Si Si Si O O Si Si O Si O Si O Si Si Si O O Si O Si O O O Si Si O O Si O O Si O O Si O O O O O O O O O O Si O Si Si O O Si O O O O O O O O Si O O O O O O O Hf Hf Hf Hf Hf Hf O Hf O Hf O O O O Hf O Hf O O O Hf O O Hf O O O O O O Hf Hf O O O O Hf Hf O O O O O O O O O O Hf O O O O O Hf Hf Hf Hf O Hf O Hf O O O O O Hf O P P O O O O O O O O O O P P O P O O P La O La O O O", "tags": "10010000100000111011110111110010001010000100001011110011000110000111010121122221211111121222112222112211111121212121211121222121221122221212122111111111111111111111111111", "positions_angstrom": [[1.054, 10.046, 12.587], [1.394, 6.51, 7.362], [8.62, 4.161, 5.105], [0.548, 6.373, 10.858], [8.257, 10.079, 8.644], [5.277, 7.773, 5.577], [3.845, 8.242, 6.144], [9.301, 0.424, 6.543], [4.913, 8.308, 10.146], [4.896, 7.31, 8.855], [1.675, 0.043, 8.73], [8.517, 4.153, 8.233], [9.757, 8.275, 7.276], [2.667, 0.768, 7.693], [8.355, 10.057, 10.232], [6.99, 2.313, 11.018], [5.627, 2.171, 11.903], [6.628, 7.547, 6.43], [4.392, 5.895, 9.554], [2.458, 10.469, 11.841], [4.022, 2.135, 9.825], [7.562, 7.93, 12.004], [4.367, 3.67, 6.147], [4.654, 8.192, 11.759], [9.879, 9.785, 10.717], [10.022, 5.236, 11.415], [8.433, 5.019, 11.147], [0.639, 7.62, 11.882], [2.022, 5.938, 5.98], [6.277, 7.185, 7.997], [7.512, 8.728, 10.602], [3.202, 4.806, 6.013], [3.911, 0.792, 6.683], [8.727, 9.536, 7.194], [6.515, 2.632, 9.484], [3.847, 7.892, 7.748], [10.358, 9.027, 12.086], [3.892, 2.138, 5.725], [4.679, 3.568, 7.737], [0.535, 7.675, 8.083], [0.061, 2.708, 6.274], [7.872, 3.556, 11.62], [7.195, 4.681, 5.775], [7.486, 8.92, 6.363], [1.434, 8.998, 8.326], [0.747, 5.16, 5.263], [8.879, 8.58, 12.749], [3.81, 9.864, 5.902], [0.019, 7.0, 9.463], [7.799, 0.907, 10.96], [6.064, 8.222, 12.619], [3.046, 1.475, 12.183], [7.202, 4.192, 7.313], [10.064, 4.243, 5.924], [7.674, 6.31, 11.793], [3.574, 5.56, 10.943], [5.148, 2.332, 8.665], [7.341, 6.294, 5.714], [0.371, 0.977, 8.529], [4.092, 2.463, 11.412], [2.196, 0.003, 10.246], [2.702, 7.331, 5.39], [9.688, 4.899, 7.376], [8.979, 2.593, 8.349], [5.714, 4.137, 5.297], [1.993, 5.696, 10.67], [3.822, 4.077, 11.574], [8.228, 4.998, 9.552], [9.943, 1.676, 7.398], [4.024, 6.691, 12.05], [5.21, 1.019, 7.679], [3.63, 9.37, 12.181], [9.994, 0.85, 24.895], [1.574, 9.935, 15.454], [3.106, 1.94, 20.832], [1.244, 3.243, 22.879], [2.997, 4.66, 23.361], [1.244, 1.998, 24.467], [8.25, 7.242, 24.47], [9.793, 5.614, 19.296], [6.496, 4.661, 23.36], [8.062, 3.039, 20.861], [6.206, 5.305, 17.248], [8.32, 8.179, 20.705], [10.251, 7.455, 19.93], [2.884, 0.466, 19.347], [6.32, 7.271, 20.765], [8.256, 8.492, 22.888], [8.362, 5.998, 20.613], [1.246, 5.771, 23.08], [9.997, 9.906, 23.373], [1.248, 8.492, 22.887], [1.429, 3.273, 20.689], [6.08, 9.49, 17.658], [10.0, 8.538, 24.85], [2.996, 8.54, 24.843], [8.245, 1.995, 24.465], [2.994, 3.293, 24.836], [0.852, 7.948, 16.935], [6.622, 5.826, 19.41], [9.995, 3.291, 24.841], [4.745, 0.522, 23.076], [9.958, 9.575, 21.265], [8.102, 6.838, 18.39], [6.704, 9.652, 21.192], [2.973, 7.331, 20.635], [4.731, 8.564, 20.772], [3.049, 5.739, 19.451], [4.747, 5.775, 23.072], [1.143, 5.261, 19.926], [6.493, 3.292, 24.831], [2.475, 3.696, 18.748], [2.994, 9.908, 23.369], [6.724, 0.343, 19.412], [3.0, 6.098, 24.889], [6.491, 4.384, 21.177], [8.248, 0.518, 23.081], [9.929, 3.9, 21.007], [7.991, 6.123, 15.63], [3.1, 4.488, 21.268], [2.995, 0.852, 24.891], [0.865, 1.608, 19.785], [1.243, 0.52, 23.082], [4.743, 3.248, 22.877], [6.495, 9.909, 23.369], [6.288, 1.907, 20.696], [6.497, 6.098, 24.888], [4.79, 10.299, 19.77], [8.251, 3.243, 22.879], [8.248, 5.771, 23.077], [10.03, 0.392, 18.939], [4.713, 3.171, 20.659], [4.744, 1.998, 24.461], [4.748, 7.244, 24.467], [9.996, 6.096, 24.893], [9.997, 4.658, 23.365], [8.587, 1.312, 20.06], [1.247, 7.243, 24.471], [4.817, 4.837, 19.391], [6.498, 8.54, 24.841], [2.899, 9.739, 21.254], [4.746, 8.497, 22.885], [6.493, 0.852, 24.889], [1.218, 8.536, 20.791], [8.123, 3.925, 18.85], [3.3, 2.778, 17.779], [1.223, 6.447, 16.703], [3.669, 3.574, 16.557], [4.882, 7.552, 18.771], [2.546, 6.283, 17.555], [4.494, 2.269, 18.66], [0.087, 5.646, 17.332], [6.108, 4.623, 14.885], [3.519, 9.417, 17.785], [1.664, 6.091, 15.309], [9.564, 2.185, 17.68], [9.833, 8.629, 15.117], [8.198, 2.817, 17.661], [7.066, 4.995, 15.999], [8.315, 9.5, 19.08], [0.409, 9.253, 15.994], [10.024, 9.998, 17.078], [7.098, 1.792, 17.836], [4.774, 8.617, 17.564], [8.057, 8.276, 16.651], [2.485, 1.507, 17.568], [4.078, 5.642, 15.569], [7.984, 3.686, 16.368], [1.253, 9.719, 19.19], [4.89, 7.801, 16.272]]}, "structure_after_r2SCAN": {"cell_angstrom": [10.5, 10.5, 30.0], "elements": "O O O Si O O Si O O Si Si Si O O Si Si O Si O Si O Si Si Si O O Si O Si O O O Si Si O O Si O O Si O O Si O O O O O O O O O O Si O Si Si O O Si O O O O O O O O Si O O O O O O O Hf Hf Hf Hf Hf Hf O Hf O Hf O O O O Hf O Hf O O O Hf O O Hf O O O O O O Hf Hf O O O O Hf Hf O O O O O O O O O O Hf O O O O O Hf Hf Hf Hf O Hf O Hf O O O O O Hf O P P O O O O O O O O O O P P O P O O P La O La O O O", "tags": "10010000100000111011110111110010001010000100001011110011000110000111010121122221211111121222112222112211111121212121211121222121221122221212122111111111111111111111111111", "positions_angstrom": [[1.029, 10.16, 12.381], [1.394, 6.51, 7.362], [8.62, 4.161, 5.105], [0.551, 6.375, 10.892], [8.257, 10.079, 8.644], [5.277, 7.773, 5.577], [3.845, 8.242, 6.144], [9.301, 0.424, 6.543], [4.881, 8.326, 10.128], [4.896, 7.31, 8.855], [1.675, 0.043, 8.73], [8.517, 4.153, 8.233], [9.757, 8.275, 7.276], [2.667, 0.768, 7.693], [8.365, 10.005, 10.242], [7.041, 2.28, 10.986], [5.68, 2.145, 11.877], [6.628, 7.547, 6.43], [4.416, 5.902, 9.571], [2.48, 10.522, 11.818], [4.03, 2.185, 9.826], [7.54, 7.903, 11.983], [4.367, 3.67, 6.147], [4.648, 8.226, 11.722], [9.811, 9.601, 10.807], [10.055, 5.18, 11.368], [8.467, 4.992, 11.127], [0.558, 7.57, 11.971], [2.022, 5.938, 5.98], [6.277, 7.185, 7.997], [7.444, 8.73, 10.614], [3.202, 4.806, 6.013], [3.911, 0.792, 6.683], [8.727, 9.536, 7.194], [6.534, 2.596, 9.462], [3.847, 7.892, 7.748], [10.348, 8.998, 12.27], [3.892, 2.138, 5.725], [4.679, 3.568, 7.737], [0.535, 7.675, 8.083], [0.061, 2.708, 6.274], [7.924, 3.52, 11.568], [7.195, 4.681, 5.775], [7.486, 8.92, 6.363], [1.434, 8.998, 8.326], [0.747, 5.16, 5.263], [8.748, 8.604, 12.87], [3.81, 9.864, 5.902], [0.07, 6.998, 9.478], [7.847, 0.878, 10.948], [6.035, 8.154, 12.602], [3.093, 1.508, 12.182], [7.202, 4.192, 7.313], [10.064, 4.243, 5.924], [7.722, 6.312, 11.738], [3.602, 5.551, 10.945], [5.148, 2.332, 8.665], [7.341, 6.294, 5.714], [0.371, 0.977, 8.529], [4.149, 2.466, 11.414], [2.313, 0.018, 10.197], [2.702, 7.331, 5.39], [9.688, 4.899, 7.376], [8.979, 2.593, 8.349], [5.714, 4.137, 5.297], [2.031, 5.739, 10.726], [3.918, 4.099, 11.606], [8.216, 5.007, 9.537], [9.943, 1.676, 7.398], [4.105, 6.678, 12.075], [5.21, 1.019, 7.679], [3.631, 9.375, 12.19], [10.642, 1.029, 24.021], [2.162, 10.557, 14.683], [3.749, 2.192, 19.917], [1.893, 3.422, 22.005], [3.646, 4.84, 22.487], [1.893, 2.177, 23.593], [8.899, 7.422, 23.596], [10.434, 5.94, 18.378], [7.145, 4.841, 22.486], [8.732, 3.266, 19.987], [6.891, 5.45, 16.434], [8.954, 8.439, 19.841], [10.9, 7.732, 19.085], [3.538, 0.728, 18.4], [6.975, 7.542, 19.859], [8.904, 8.671, 22.014], [9.019, 6.268, 19.718], [1.895, 5.95, 22.206], [10.646, 10.086, 22.499], [1.896, 8.672, 22.013], [2.062, 3.523, 19.795], [6.783, 9.696, 16.785], [10.649, 8.718, 23.976], [3.644, 8.72, 23.969], [8.894, 2.175, 23.591], [3.643, 3.472, 23.962], [1.807, 8.372, 15.908], [7.27, 6.061, 18.542], [10.644, 3.471, 23.967], [5.394, 0.702, 22.202], [10.621, 9.851, 20.391], [8.723, 7.071, 17.473], [7.324, 9.903, 20.341], [3.583, 7.582, 19.726], [5.373, 8.813, 19.885], [3.686, 5.98, 18.552], [5.396, 5.954, 22.198], [1.765, 5.496, 18.994], [7.142, 3.471, 23.957], [3.144, 3.965, 17.857], [3.642, 10.088, 22.495], [7.358, 0.583, 18.519], [3.649, 6.277, 24.015], [7.162, 4.617, 20.302], [8.896, 0.698, 22.207], [10.586, 4.139, 20.226], [8.578, 6.29, 14.714], [3.728, 4.729, 20.382], [3.644, 1.032, 24.018], [1.52, 1.854, 18.875], [1.892, 0.7, 22.208], [5.392, 3.428, 22.003], [7.144, 10.089, 22.495], [6.941, 2.176, 19.764], [7.146, 6.278, 24.014], [5.435, 10.54, 18.89], [8.9, 3.422, 22.005], [8.897, 5.951, 22.203], [10.668, 0.596, 18.103], [5.353, 3.408, 19.762], [5.393, 2.178, 23.587], [5.397, 7.424, 23.593], [10.645, 6.276, 24.019], [10.646, 4.837, 22.491], [9.244, 1.534, 19.218], [1.896, 7.423, 23.597], [5.452, 5.108, 18.545], [7.147, 8.72, 23.967], [3.55, 9.989, 20.382], [5.395, 8.676, 22.011], [7.142, 1.031, 24.015], [1.886, 8.807, 19.919], [8.835, 4.117, 17.979], [3.966, 3.065, 16.861], [1.939, 6.828, 15.784], [4.307, 3.852, 15.634], [5.491, 7.829, 17.902], [3.218, 6.554, 16.642], [5.16, 2.565, 17.748], [0.71, 6.209, 16.434], [6.712, 4.741, 14.082], [4.23, 9.719, 16.84], [2.275, 6.376, 14.396], [10.222, 2.35, 16.794], [10.656, 8.897, 14.167], [8.874, 3.014, 16.791], [7.685, 5.159, 15.157], [8.953, 9.73, 18.245], [1.135, 9.619, 15.135], [10.622, 10.144, 16.246], [7.757, 2.006, 16.972], [5.455, 8.86, 16.671], [8.701, 8.456, 15.665], [3.143, 1.797, 16.665], [4.675, 5.904, 14.522], [8.657, 3.871, 15.496], [1.919, 9.954, 18.294], [5.588, 8.008, 15.413]]}, "run_times": ["melt and quench of 2 cells with the learned potential PET-MAD, 64 runs (170 atoms): 2,454 to 5,757 s each on 4 vCPUs (AMD EPYC, Intel Xeon).", "r²SCAN relaxation, 128 runs (170 atoms): 108 to 1,222 s each on 16 vCPUs (AMD EPYC, Intel Xeon).", "HSE06 single point, 4 runs (170 atoms): 408 to 921 s each on 16 vCPUs (AMD EPYC, Intel Xeon)."]}